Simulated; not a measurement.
{"material": "amorphous Hf₅₀Al₂₆Zr₁₅La₉ oxynitride with 31% N", "family": "amorphous high-κ oxides", "design": {"base": "Hf", "second": "La", "second_percent": 9, "third": "Zr", "third_percent": 15, "fourth": "Al", "fourth_percent": 26, "nitrogen": 31}, "nominal_atomic_percent": {"Al": 10.08, "Hf": 19.38, "La": 3.49, "N": 18.98, "O": 42.26, "Zr": 5.81}, "method": "The learned potential PET-MAD-S 1.6 cooled 6 melts of about 102 atoms (starting temperature 4100 to 4500 K) at 90 to 280 K/ps, with its pressure corrected to DFT's, to 45% of their starting temperature, and then to 300 K in a few ps. r²SCAN+rVV10 then relaxed each glass's atoms and volume at 0 K. Springs kept the hot anions from pairing. So fast a quench leaves more disorder than a real glass has, and the composition may really crystallise or unmix. VASP then calculated the cells in r²SCAN+rVV10 at one k-point, without spin. A learned potential proposes how the ions follow a strain or a field, and directions in which it slides are pinned. That can leave one cell's modulus a fifth too high. The moduli are Voigt's averages, an upper bound. Neighbours are counted within 1.32 times the cation's usual distance to its three nearest anions, and their means are over the cations. The mean bond length averages each kind of bond's median. The formation energy is from the elements' crystals and molecules, with no correction. The electrons' responses are plain r²SCAN's. The spectrum is of independent electrons on a finer mesh, with the empty bands raised by HSE06's shift. Tauc's line is fitted where α is 30,000 to 200,000 per cm, and no gap is given where it ends well below the cells' lowest transitions. The index is at 633 nm, from ε∞ in a finite field, with that spectrum's dispersion.", "check_against_measurements": {"summary": "Against measurements on dense films and bulk glasses of oxides and oxynitrides, this method's mean error, and its root-mean-square error in a change, were: density 1% low and 5% (45 cases); Young's modulus 18% low and 21% (29 cases); index 1% high and 3% (34 cases); dielectric constant κ 3% low and 37% (76 cases); Tauc gap 13% low and 23% (31 cases, and 1 with no value). Over amorphous materials of all sorts, they were 1% high and 2% for 50 bond lengths, and 1% high and 13% for 53 coordination numbers. No formation energy or thermal conductivity was compared.", "properties": {"density": {"bar": "met", "least_change_taken_as_resolved": "12%"}, "Young's modulus": {"bar": "missed, with an error in a change of 21% (23% among films), against a bar of 11% and 64% for predicting no change", "least_change_taken_as_resolved": "26%"}, "refractive index": {"bar": "missed, with an error in a change of 4.1% among films, against a bar of 3.5% and 19% for predicting no change", "least_change_taken_as_resolved": "7%"}, "dielectric constant κ": {"bar": "missed, with an error in a change of 37% (45% among films), against a bar of 15% and 90% for predicting no change", "least_change_taken_as_resolved": "57%"}, "Tauc gap": {"bar": "missed, with an error in a change of 23%, against a bar of 9% and 39% for predicting no change", "least_change_taken_as_resolved": "26%"}, "mean bond length": {"bar": "missed, with an error in a change of 2.7% among films, against a bar of 2% and 22% for predicting no change", "least_change_taken_as_resolved": "4%"}, "mean coordination number": {"bar": "missed, with an error in a change of 13% (15% among films), against a bar of 10% and 69% for predicting no change", "least_change_taken_as_resolved": "17%"}}}, "density_g_per_cm3": {"mean": 7.445, "standard_error": 0.084, "cells": 6}, "youngs_modulus_gpa": {"mean": 150.413, "standard_error": 3.676, "cells": 6}, "refractive_index": {"mean": 2.256, "standard_error": 0.013, "cells": 4}, "static_dielectric_constant": {"mean": 20.278, "standard_error": 0.703, "cells": 4}, "tauc_gap_ev": {"mean": 3.621, "standard_error": 0.049, "cells": 4}, "mean_coordination": {"mean": 5.678, "standard_error": 0.063, "cells": 6}, "mean_bond_length_angstrom": {"mean": 2.123, "standard_error": 0.006, "cells": 6}, "formation_energy_ev_per_atom": {"mean": -2.929, "standard_error": 0.01, "cells": 6}, "neighbours": {"Al": {"N": {"number": 1.525, "median_distance_angstrom": 1.865}, "O": {"number": 2.82, "median_distance_angstrom": 1.805}}, "Hf": {"N": {"number": 2.229, "median_distance_angstrom": 2.136}, "O": {"number": 3.737, "median_distance_angstrom": 2.123}}, "La": {"N": {"number": 1.81, "median_distance_angstrom": 2.642}, "O": {"number": 5.476, "median_distance_angstrom": 2.563}}, "N": {"Al": {"number": 0.802, "median_distance_angstrom": 1.865}, "Hf": {"number": 2.267, "median_distance_angstrom": 2.136}, "La": {"number": 0.328, "median_distance_angstrom": 2.642}, "Zr": {"number": 0.595, "median_distance_angstrom": 2.186}}, "O": {"Al": {"number": 0.669, "median_distance_angstrom": 1.805}, "Hf": {"number": 1.716, "median_distance_angstrom": 2.123}, "La": {"number": 0.447, "median_distance_angstrom": 2.563}, "Zr": {"number": 0.58, "median_distance_angstrom": 2.128}}, "Zr": {"N": {"number": 1.917, "median_distance_angstrom": 2.186}, "O": {"number": 4.139, "median_distance_angstrom": 2.128}}}, "spectrum": {"note": "Near and below the gap it includes the defect states that so fast a quench leaves.", "photon_energy_ev": [2.6, 3.1, 3.6, 4.1, 4.6, 5.1, 5.6, 6.1, 6.6], "epsilon_2": [0.0, 0.0, 0.044, 0.344, 1.302, 2.306, 3.308, 4.103, 4.642]}, "notes_on_the_results": {"remarks": ["1 of the 6 melts showed Bragg peaks at first, and ended amorphous only when cooled again, faster.", "HSE06's highest filled and lowest empty levels at Γ, which may be a defect's, lie 3.41, 3.41, 3.48, 3.60 eV apart in the cells. It puts the six levels on each side of the gap 0.86 eV further apart, on average, than r²SCAN does.", "Tauc's line is fitted to the cells' mean r²SCAN spectrum of independent electrons, raised by that much, where α is 30,000 to 200,000 cm⁻¹. α first reaches 10,000 cm⁻¹ at 3.80 eV and 100,000 cm⁻¹ at 4.55 eV.", "The cells' own indices are 2.267, 2.279, 2.220, 2.259, and those cells' mean density is 7.487 g/cm³."]}, "run_times": ["melt and quench on the learned potential PET-MAD-S 1.6, 6 runs (98 to 103 atoms): 4,088 to 6,472 s each on 4 vCPUs (Intel Xeon).", "r²SCAN+rVV10 relaxation in VASP, 6 runs (98 to 103 atoms): 281 to 5,448 s each on 16 vCPUs (AMD EPYC, Intel Xeon).", "r²SCAN response to a field in VASP, 4 runs (98 to 103 atoms): 1,492 to 3,455 s each on 16 vCPUs (AMD EPYC, Intel Xeon).", "r²SCAN+rVV10 force constants in VASP, 4 runs (98 to 103 atoms): 685 to 1,208 s each on 16 vCPUs (AMD EPYC).", "r²SCAN+rVV10 elastic constants in VASP, 6 runs (98 to 103 atoms): 875 to 1,467 s each on 16 vCPUs (AMD EPYC, Intel Xeon).", "HSE06 levels in VASP, 4 runs (98 to 103 atoms): 162 to 385 s each on 16 vCPUs (AMD EPYC, Intel Xeon).", "r²SCAN optical spectrum in VASP, 4 runs (98 to 103 atoms): 571 to 781 s each on 16 vCPUs (AMD EPYC, Intel Xeon)."]}